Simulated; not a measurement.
{"formula": "NaLi3SiO4", "space_group": "I4_1/a", "property": "point defect", "of": {"defect": "Tm on Na's site"}, "method": {"name": "DD-RSH-CAM supercell at one k-point, with the atoms held where r²SCAN left them after a search in PBEsol, and corrected for its size, with the 4f electrons of Tm held in the core, as many as Tm³⁺ has", "program": "VASP 6.6.1, with our DFT code for the band gap and the permittivities, and pydefect 0.10.1 for the correction", "known_error": "This sort of defect wasn't checked systematically, but donors' levels deeper than 0.1 eV were 0.4 eV from measured ones on average, and anion vacancies' 0.2 eV; any level at which the 4f shell of Tm gains or loses an electron is missing, and so is any charge that needs one."}, "notes": ["Charges from +2 to 0 were calculated, in a supercell of 72 atoms whose images lie 9.9 Å apart. There, at one mean-value k-point, away from Γ, VASP relaxed eleven defect structures with PBEsol, and then, with r²SCAN, the best at each charge that the defect held. A relaxation stops, often at its first step in the second functional, once it is predicted to gain under 4 meV more in the first or 8 meV in the second, and that gain is counted. One that runs out of steps may have up to 50 meV left. The size correction (after Kumagai and Oba) uses a static permittivity of 7.4 to 8.1 by axis.", "Only the nearest neighbours are listed, so longer bonds may be left out.", "In our tests on nine oxides of Zn, Cd or main-group metals, DD-RSH-CAM's gap was always wider than the measured one, by 0.7 eV on average. So this gap may be too wide, and levels may lie nearer one edge or both than is given.", "The remaining notes are on the crystal's structure and ground state.", "The gap in r²SCAN is typically 20 to 30% too narrow, by our tests."], "caution": "Some of these results are doubtful; see the notes after them.", "values": {"host_band_gap_eV": 9.23, "stable_charges": [2, 1, 0], "further_charges_may_be_stable": true, "transition_levels": [{"charges": "+2/+1", "above_valence_band_eV": 7.0, "below_conduction_band_eV": 2.23}, {"charges": "+1/0", "above_valence_band_eV": 7.54, "below_conduction_band_eV": 1.69}]}, "structure": {"origin_choice": 2, "cell": {"a": 10.731, "c": 12.571}, "sites": [["Na", "16f", 0.2214, 0.0136, 0.4046], ["Li", "16f", 0.0003, 0.385, 0.3212], ["Li", "16f", 0.0201, 0.092, 0.056], ["Li", "16f", 0.03, 0.0895, 0.5632], ["Si", "16f", 0.0383, 0.0691, 0.8054], ["O", "16f", 0.0397, 0.3982, 0.9138], ["O", "16f", 0.0519, 0.4234, 0.7009], ["O", "16f", 0.0829, 0.4235, 0.1834], ["O", "16f", 0.0951, 0.4138, 0.453]], "relaxed_in": "r²SCAN", "starting_structure": "a measured one from the Crystallography Open Database"}, "ground_state": {"method": "r²SCAN", "program": "our DFT code", "energy_above_hull_meV_per_atom": 0, "magnetic_order": "none"}, "notes_on_the_results": {"notes": ["VASP then ran DD-RSH-CAM on three of the defect's structures and on the perfect cell, with the atoms held. Those are the states that were stable in r²SCAN or might become so, and the hybrid hasn't tested any other charge. The valence-band top is the perfect cell's highest level, moved by r²SCAN's step from its k-point to the true top, and the gap of 9.2 eV is DD-RSH-CAM's by our DFT code. DD-RSH-CAM's share of exact exchange falls from 100% at short range to 40% at long range, which is the inverse of the crystal's electronic permittivity, and is half way between at 0.4 Å.", "As the Fermi level rises through the gap, the defect's charge goes from +2 to +1, then 0. (+2/+1) lies 7.00 eV above the valence-band top and 2.23 eV below the conduction-band bottom. (+1/0) lies 7.54 eV above the valence-band top and 1.69 eV below the conduction-band bottom. No negative state was found to be stable in the gap.", "Counting from the valence-band top, the study from r²SCAN's energies, in HSE06's gap of 6.5 eV, has (+2/+1) at 5.16 eV; (+1/0) at 5.72 eV. That puts (+2/+1) 1.32 eV and (+1/0) 0.75 eV below HSE06's conduction-band bottom.", "At a charge of +2, it has 6 O at 2.19 to 2.53 Å and 3 Li at 2.92 to 3.11 Å, where Na had 6 O at 2.41 to 2.74 Å and 3 Li at 2.82 to 2.93 Å. At a charge of +1, with one unpaired electron and 78% of the atoms' spin on one Tm, it has 5 O at 2.21 to 2.58 Å and 3 Li at 2.88 to 3.00 Å, where Na had 6 O at 2.41 to 2.74 Å and 3 Li at 2.82 to 2.93 Å (of which 1 O is now 3.01 Å away), and lies 0.4 Å off the site. At a charge of 0, it has 4 O at 2.20 to 2.27 Å and 3 Li at 2.89 to 2.94 Å, where Na had 6 O at 2.41 to 2.74 Å and 3 Li at 2.82 to 2.93 Å (of which 2 O are now 3.28 to 3.49 Å away), and lies 0.9 Å off the site, and one Na atom has moved 0.8 Å away from the defect's site.", "The 4f electrons of Tm are held in the core, so any band edge, level or trapping that they would bring is left out. No run was made at a negative charge, since the search stops where PBEsol shows no level of the defect's own for more electrons, so such a state isn't ruled out."]}, "run_times": {"this_property": ["Our DFT code, r²SCAN DFPT permittivity and Born charges with their ground state (72 atoms, 16 k-points, further k-points of its own for the field's response): 20 s on 16 vCPUs (AMD EPYC).", "Our DFT code, RPA@r²SCAN dielectric matrix at one q-point with its ground state (72 atoms, 1 k-point, 3,019 empty bands, 100 eV screening cutoff): 2.6 min on 16 vCPUs (AMD EPYC).", "Our DFT code, DD-RSH-CAM single point (72 atoms, 2×2×2 k-mesh): 3.6 min on 16 vCPUs (Intel Xeon).", "Our DFT code, DD-RSH-CAM's screened stand-in single point with band energies (72 atoms, 2×2×2 k-mesh, bands at 2 k-points): 5.0 min on 16 vCPUs (Intel Xeon).", "Our DFT code, r²SCAN single point (72 atoms, 16 k-points): 7 s on 16 vCPUs (AMD EPYC).", "Our DFT code, HSE06 single point with band energies (72 atoms, 2×2×2 k-mesh, bands at 2 k-points): 4.9 min on 16 vCPUs (AMD EPYC).", "Our DFT code, r²SCAN single point with band energies (72 atoms, 3×3×3 k-mesh, bands at 4 k-points): 11 s on 16 vCPUs (AMD EPYC).", "Our DFT code, r²SCAN DFPT Γ-point phonons, permittivity and Born charges with their ground state (72 atoms, 16 k-points, further k-points of its own for the field's response): 4.5 min on 16 vCPUs (AMD EPYC).", "pydefect, finite-size charge corrections, 10 runs: 2 to 4 s each on 4 vCPUs (AMD EPYC), summing to 31 s.", "Its runs, timed or not, include those on the perfect crystal, and the semilocal search for the defect's structures."]}}